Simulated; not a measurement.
{"formula": "Sr2MnScSe5", "space_group": "Cmc2_1", "property": "orbital make-up of the electronic states", "method": {"name": "r²SCAN+rVV10, with Löwdin's projections of the states", "program": "our DFT code", "known_error": "In our tests on 61 crystals, our DFT code and VASP agreed within 0.05 eV on a centre and 1 point on a share nine times in ten, but another choice of orbitals often changes a share by 10 to 60% of itself, and typically moves a centre by 0.1 eV, or by 0.3 for an early metal's d and 0.7 for a metal's p."}, "notes": ["Our DFT code projects the states on free atoms' orbitals, made orthogonal by Löwdin's method, and our own script averages over energy, so counts and shares are approximate.", "A shell's centre is the mean energy of the middle 80% of its filled states, over all its element's atoms, and its marks are the means around their 10% and 90% points. Its count includes its share of the bonds, so a formally empty shell has one too.", "Energies are from the Fermi level, and states are counted down to −12 eV, or −17 for Sc 3d and Se 4p. A shell may have gaps between its marks, so its centre is a mean and needn't be a level. Weight in a distant band can pull a mark far out, and the centre too.", "Densities of states are of both spins, and are converged to about 5%, except beside narrow peaks and in dips. Those at the Fermi level are averaged over about 0.1 eV, so beside a steep edge they take in its tail.", "The rest of the states lies in shells that aren't named, such as most elements' outer s, or in no orbital, as between the atoms. Most metals' empty p shells aren't projected on, so their neighbours' counts and shares take in part of that weight.", "The empty d shell of Sr is projected on for the shares, and not for the counts.", "The d shells of Sr and Sc are wide enough to take in part of the neighbours' states, so their weight in the filled states and at the Fermi level can be too high.", "These states are calculated without spin–orbit coupling, which would split Se 4p.", "The remaining notes are on the crystal's structure and ground state.", "Without a U, r²SCAN+rVV10 can turn an insulating sulfide or selenide with moments into a metal, as r²SCAN did GaV₄S₈ in our tests, though most such metals had no gap in HSE06 either.", "r²SCAN+rVV10 can give a metal moments that are too large, or that the real one lacks, and can choose the wrong order."], "structure": {"cell": {"a": 4.048, "b": 17.907, "c": 12.622}, "sites": [["Sr", "4a", 0, 0.1274, 0], ["Sr", "4a", 0, 0.1208, 0.3633], ["Mn", "4a", 0, 0.4419, 0.1121], ["Sc", "4a", 0, 0.2054, 0.7021], ["Se", "4a", 0, 0.0461, 0.7177], ["Se", "4a", 0, 0.2954, 0.3432], ["Se", "4a", 0, 0.3106, 0.0509], ["Se", "4a", 0, 0.3507, 0.683], ["Se", "4a", 0, 0.5006, 0.943]], "relaxed_in": "r²SCAN+rVV10", "starting_structure": "a calculated one from the Alexandria database"}, "values": {"filled_shells": {"Mn 3d": {"electrons_per_atom": 5.3, "centre_eV": -2.98, "lower_mark_eV": -4.1, "upper_mark_eV": -1.0}, "Sc 3d": {"electrons_per_atom": 1.6, "centre_eV": null, "lower_mark_eV": null, "upper_mark_eV": -1.1}, "Se 4p": {"electrons_per_atom": 5.0, "centre_eV": -2.19, "lower_mark_eV": -3.9, "upper_mark_eV": -0.8}}, "states_at_the_fermi_level_per_eV_per_atom": 0.22, "mean_states_per_eV_per_atom_in_ranges_from_the_fermi_level": {"−1.5 to 0 eV": 0.68, "−0.3 to 0 eV": 0.29, "0 to 0.3 eV": 0.2, "0 to 1.5 eV": 0.074}, "shares_at_the_fermi_level_percent": {"Se 4p": 72, "Mn 3d": 19, "Sr 4d": 3, "Sc 3d": 3, "the rest": 4}, "states_at_the_fermi_level_per_eV_per_atom_of_its_element": {"Sr 4d": 0.027, "Mn 3d": 0.39, "Sc 3d": 0.05, "Se 4p": 0.29}}, "ground_state": {"method": "r²SCAN+rVV10", "program": "our DFT code", "energy_above_hull_meV_per_atom": 58, "magnetic_order": "ferromagnetic"}, "notes_on_the_results": {"notes": ["Part of Sc 3d lies far down, among the s bands, which pull its lower mark down to −8.1 eV, and can pull its centre too, which comes out at −2.34 eV, so neither is given as a value.", "Within 1.5 eV of the Fermi level the density of states, per eV and atom and averaged over about 0.1 eV, is highest (1.27) at the lower end of that range. Unaveraged, it is under 0.002, as in a gap or a very light band, from about +0.78 to +1.58 eV."]}, "run_times": {"this_property": ["Our DFT code, r²SCAN+rVV10 single point with density of states, 2 runs (18 atoms, 243 k-points, 1,734-point k-mesh for the density of states, spin-polarised): 10 to 12 min each on 16 vCPUs (AMD EPYC).", "Of these, the runs added for the analysis of the shells (methods run: r²SCAN+rVV10) used 3.1 vCPU-hours.", "Of these, the runs added for the analysis of the Fermi level (methods run: r²SCAN+rVV10) used 2.8 vCPU-hours.", "A calculation may also rest on runs that weren't added for it."]}}